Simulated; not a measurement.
{"formula": "CoNi3Rh3", "space_group": "P6_3/m", "property": "plasma frequency and Fermi velocity", "method": {"name": "r²SCAN", "program": "The DFT code and BoltzTraP2 26.3.1", "known_error": "In our tests on 28 metals, its plasma frequencies missed the measured ones by 13% in the median and were mostly too high, most of all in the magnets Fe and FeSn, at 1.7 and 2.6 times the measured."}, "notes": ["BoltzTraP2 interpolated the bands from 7744 irreducible k-points. The sums over the Fermi surface are at 300 K, without spin–orbit coupling. The plasma frequency is Drude's, unscreened. All electrons are taken to have one mean free path λ, which isn't calculated. Correlations that make electrons heavier are left out.", "These are the figures of the magnetic order that is given, and can change much with that order.", "The remaining notes are on the crystal's structure and ground state.", "r²SCAN puts the magnetic metals Cr, Fe and Co too low in energy beside many of their compounds, so one that has been made can seem unstable, most of all where that element is among its competing phases.", "r²SCAN can give a metal moments that are too large, or that the real one lacks, and can choose the wrong order."], "caution": "The crystal's structure or ground state is in some doubt; see the notes after the results.", "values": {"plasma_frequency_eV": 4.16, "rms_fermi_velocity_1e5_m_per_s": 3.0, "resistivity_times_mean_free_path_1e-16_ohm_m2": 11.2, "lowest_plasma_frequency_eV": 4.08, "highest_plasma_frequency_eV": 4.31, "resistivity_times_mean_free_path_along_best_axis_1e-16_ohm_m2": 10.6, "resistivity_times_mean_free_path_along_worst_axis_1e-16_ohm_m2": 11.6, "spin_polarisation_of_current_percent": 42}, "structure": {"cell": {"a": 6.88, "c": 4.181}, "sites": [["Co", "2c", "1/3", "2/3", 0.25], ["Ni", "6h", 0.0441, 0.2272, 0.25], ["Rh", "6h", 0.4635, 0.373, 0.25]], "relaxed_in": "r²SCAN", "starting_structure": "a calculated one from the Alexandria database"}, "ground_state": {"method": "r²SCAN", "program": "dft", "energy_above_hull_meV_per_atom": 28, "magnetic_order": "ferromagnetic"}, "notes_on_the_results": {"notes": ["The plasma frequency is 4.08 eV in the ab plane and 4.31 along c, with a root mean square of 4.16.", "The resistivity times λ is 11.6 × 10⁻¹⁶ Ω m² in the ab plane and 10.6 along c, with a harmonic mean of 11.2.", "The mean plasma frequency is 3.50 eV for the majority spin and 2.24 eV for the minority spin, which add in squares. In these sums the two spins have 0.14 and 0.76 states per eV and atom, with root-mean-square velocities of 6.49 and 1.75 × 10⁵ m/s. With one relaxation time, the current's spin polarisation is 42%, in favour of the majority spin.", "The remaining notes are on the crystal's structure and ground state.", "The ground state leaves out spin–orbit coupling, which is strong on Rh, and can change or remove the moments, and with them the order and any gap."]}, "run_times": {"this_property": ["r²SCAN single point with band energies, 55 runs (14 atoms, 588 k-points, spin-polarised): from 24 s (bands at 54 k-points) to 1.9 min (bands at 287 k-points) on 16 vCPUs, summing to 59 min.", "BoltzTraP2, band interpolation and Boltzmann transport, 5 runs (14 atoms): from 12 s (22 bands, 54 irreducible k-points) to 68 s (23 bands, 2,829 irreducible k-points) on 4 vCPUs (AMD EPYC), summing to 2.2 min.", "BoltzTraP2, band interpolation and Boltzmann transport (14 atoms, 23 bands, 7,744 irreducible k-points): 4.4 min on 32 vCPUs (Intel Xeon).", "Together these used 18 vCPU-hours."]}}